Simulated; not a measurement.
{"formula": "PdSc6S4", "space_group": "Cmcm", "property": "optical response and colour of a metal", "method": {"name": "r²SCAN", "program": "dft", "known_error": "In our tests on 21 metals, its reflectance near 633 nm missed the measured one by 4 percentage points in the median, but by 19 to 28 in copper, TiN and AuAl₂, and in an earlier test by 38 in VN."}, "notes": ["The spectrum is that of independent particles, without local fields or spin–orbit coupling. The free electrons' damping isn't calculated, but taken as 0.1 eV. The transitions between bands are smeared by 0.1 eV, and their lifetimes, which would smooth peaks and dips, are left out.", "A reflectance is a flat surface's at normal incidence, and the colour is that of its mirror reflection in daylight. They and ε are means over polarisations. The film is free-standing and has that mean ε, and the sunlight is AM1.5G. The sphere is far smaller than the wavelength, and a value for a range is a mean over photon energy.", "The lowest plasmon is taken as the first energy at which ε₁ rises through zero with an ε₂ under 2, or under 5 if that zero is sharp. The strongest peak of energy loss can lie far higher. Over 8 eV ε₁ often grazes zero, so the plasmon can be many eV wide, and another zero could have counted. Its energy hasn't been tested against measurement."], "values": {"unscreened_plasma_energy_of_free_electrons_eV": 2.51, "least_unscreened_plasma_energy_over_polarisations_eV": 1.89, "polarisation_of_plasmon_and_onset": "along a", "lowest_plasmon_eV": 12.42, "interband_onset_eV": null, "reflectance_percent": {"450 nm": 31, "550 nm": 48, "633 nm": 56, "650 nm": 56}, "permittivity_at_633_nm": {"ε1": -5.2, "ε2": 10}, "interband_ε2": {"0.5 eV": 62, "0.75 eV": 37, "1 eV": 34, "1.25 eV": 29, "1.5 eV": 16, "2 eV": 9.6, "3 eV": 5.4, "5 eV": 5.2}, "plasmonic_quality_−ε1/ε2_at_633_nm": 0.51, "colour_CIELAB": {"L*": 75, "a*": 2, "b*": 20, "C*": 20}, "sunlight_absorbed_by_an_opaque_piece_percent": 44, "daylight_through_a_10_nm_film_percent": 48, "width_of_hyperbolic_range_eV": 0.0, "absorption_of_a_small_sphere_in_water_um2_per_um3": {"400 to 700 nm": 31, "700 to 1350 nm": 6.7}, "mean_interband_ε2_from_800_to_2500_nm": 34}, "structure": {"cell": {"a": 3.621, "b": 12.076, "c": 18.846}, "sites": [["Pd", "4c", 0, 0.166, 0.25], ["Sc", "4a", 0, 0, 0], ["Sc", "4c", 0, 0.8324, 0.25], ["Sc", "8f", 0, 0.2742, 0.0883], ["Sc", "8f", 0, 0.446, 0.665], ["S", "8f", 0, 0.0863, 0.6241], ["S", "8f", 0, 0.3598, 0.5396]], "relaxed_in": "r²SCAN", "starting_structure": "a guess, made by putting other elements into another crystal's structure, and relaxing or resizing it with learned potentials"}, "ground_state": {"method": "r²SCAN", "program": "dft", "energy_above_hull_meV_per_atom": 2, "magnetic_order": "none"}, "notes_on_the_results": {"notes": ["The free electrons' plasma energy is 2.51 eV (3.1 along a, 2.3 along b and 1.9 along c). The plasmon is given for light polarised along a, where the crystal conducts best. That polarisation's ε₁ first rises through zero at 2.62 eV, but with an ε₂ of 5.1 that is too damped to count as a plasmon. The lowest zero that is sharp, or has little loss, is the plasmon at 12.42 eV.", "Up to 8 eV, the mean ε₂ of the transitions between bands has a local peak of 6.5 at 6.0 eV. For light polarised along a, the ε₂ of the transitions between bands is already over 1 at 0.3 eV, the lowest energy that is looked at, so no onset is given. A clear window, in which it stays under 1 just above the plasmon, is looked for only where the plasmon lies under 5 eV.", "At 633 nm, depending on the polarisation, it reflects 56% along a, 52% along b and 60% along c, a contrast of 8 points.", "Between 0.5 and 5 eV, a small sphere of it in water absorbs with its most prominent peak at 2.40 eV, where its cross-section for each volume is 38 μm² per μm³ and ε is −1.6 + 6.0i for the polarisation that absorbs most. The sphere's plasmon needs ε₁ near −3.5 and a small ε₂.", "From 6.96 eV to 8 eV, the highest that is looked at, ε₁ is negative for one polarisation and positive for another, and that is the widest of several such stretches. But to count as hyperbolic it has to be larger in size than ε₂ in both, and no such range is 0.05 eV wide. Within that stretch it comes nearest at 7.24 eV, where ε is −0.50 + 5.3i along a, 0.32 + 5.6i along b and 0.84 + 5.7i along c."]}, "run_times": {"this_property": ["r²SCAN single point with independent-particle optics (22 atoms, 160 k-points, 300 bands, k·p interpolation between the k-points): 2.6 min on 16 vCPUs (Intel Xeon)."]}}